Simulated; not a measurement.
{"property": "capture of carriers at a defect's level", "host": "monoclinic HfO₂", "formula": "HfO2", "space_group": "P2_1/c", "defect": "N on a site of O next to Sn on a site of Hf", "symbol": "N_O–Sn_Hf", "level": "(+3/+2)", "lies_on": "site 2 of O's 2 kinds (3 Hf at a mean 2.08 Å in the crystal)", "method": "Every value is calculated by DFT, and not measured, in our plane-wave PAW DFT code. Each is under its method's name: the screened hybrid HSE06; DD-r²SCAN, which is r²SCAN with a share of 1/ε∞ = 0.22 of unscreened exact exchange; the middle-range hybrid HISS; or plain r²SCAN, whose gap is too narrow. The cell has 144 sites, on r²SCAN's lattice, with one mean-value k-point and smooth cutoffs centred on 510 eV (HSE06 and HISS) and 540 eV (DD-r²SCAN and r²SCAN). Each charge's start came from a search of many sites, shapes and spins in r²SCAN and HSE06, on an earlier build. HSE06 relaxed those starts. To find two states that a downhill path joins, one charge's structure is then given the other charge and relaxed. Each method relaxed both states at those spins, and followed each along the line through the minima, with closed shells kept unpolarised. Lower electronic states were searched for at both minima's structures, and not at the other points. The points take a looser SCF tolerance than the default, which moved a test's energy by under 0.2 meV. Where the carrier leaves its orbital on the defect, the difference of the two curves is extended as a straight line. Levels have Kumagai and Oba's correction (Phys. Rev. B 89, 195205), and count from that method's own band edges. The ions beyond the cell are added, as a second vibration that a point charge displaces, to the relaxation energies, Huang–Rhys factors, light, barriers and cross-sections. Cross-sections follow Alkauskas, Yan and Van de Walle (Phys. Rev. B 90, 075202), on each method's anharmonic curves. All take HSE06's electron–phonon coupling with the bands within 26 meV of the edge, uncorrected for the cell's charge, and a point charge's Sommerfeld factor at HSE06's harmonic mean mass. That analysis is by our own code. There is no spin–orbit coupling, dispersion term, vibrational entropy or narrowing of the gap by vibrations.", "lab_check": {"result": "This kind missed most of the marks that were set before it was compared with measurements. Only its levels passed. The figures are HSE06's, mostly for Si, Ge and GaN, and no gate oxide or silicon nitride was checked.", "levels": "Passed in HSE06 and DD-r²SCAN, and missed in the other two. 55 of 57 were found, and missed by 0.13 eV on average (10% of the gap), and by up to 0.67. DD-r²SCAN's missed by 0.13, HISS's by 0.18 and r²SCAN's by 0.28. Differences within a host missed by 0.14 eV, which is 90% of their mean size, though those over 0.2 eV had the right sign in 93% of pairs. The only three in oxides (Ga₂O₃ and ZnO) were all about 0.4 eV too shallow (34 to 71% of their depth). HSE06's gaps of GaN and AlN are 8% too narrow, and the other hybrids' 5 to 16% too wide. Oxides' gaps may be further off.", "relaxation_energies": "Missed. 20 were too large by 0.17 eV on average (53% of the measured mean), as an offset and not a factor, and the other hybrids' were larger still. In GaN about 0.07 eV of that comes from how the measured ones are defined. Changes within a host were good to 28%, and those over 0.1 eV had the right sign in 96% of pairs. Ten phonon energies were 37% too low, largely as they leave out the ions beyond the cell.", "light": "Missed. All 16 energies were too low, by 0.45 eV on average (17%; DD-r²SCAN's missed by 12% and HISS's by 11%) and by up to 1.3 in ZnO, though changes over 0.2 eV within a host all had the right sign. Ten widths in GaN were within 11% on average, but their order was unreliable.", "cross_sections": "Missed badly. 30 of 44 got a value. The 16 that release under three times their relaxation energy were off by a median factor of 10, and by up to 10⁵. The other 14 were off by a median factor of about 6,000, and by up to 10¹⁰ or more, nearly all too low, as were all 7 at attractive centres.", "barriers": "Missed. The cross-sections' own had a value for only 11, which missed by 0.02 eV on average, or as much as their size. Of the 16 classical barriers on the curves, 8 were under 0.1 eV, and the rest were 0.12 to 2.3 eV. So a high barrier or a small cross-section here doesn't show that the real capture is slow."}, "known_error": "A random sample, of 69 levels of 25 defects, was repeated in HSE06 in a cell about twice as large, at one k-point. In gaps over 2 eV the levels moved by 0.3% of the gap on average, the relaxation energies by 1.5% of their mean and the barriers by 5% of theirs. In narrower gaps those were 1.3%, 7% and 27%, the last mostly in a few cases. Cross-sections typically moved under twofold, but at worst by over 10⁵ (in Ge). By the later, fuller set of those repeats, about one in nine distances between the minima, and one in seven Huang–Rhys factors, moved by 10% or more. Searching 26 crossings in all coordinates changed their barriers by about 20% of their mean, and lowered 5 by over 0.1 eV. In a small cell, VASP's HSE06 repeated 172 sums of the two relaxation energies to 0.3% of their mean in the wider gaps, and to 0.5% in the narrower. In one more it ended in another electronic state, and was 55% higher. A barrier that rests on an extended curve is rough. Searching 61 defects again, with three times the random moves, found a lower state at 7 of their 183 stable charges (4%).", "definitions": "Q is the mass-weighted distance along the straight line from the higher charge's minimum (x = 0) to the lower's (x = 1). A charge's relaxation energy is its energy at the other's structure above its own minimum. Its phonon energy is from the cell's curvature along Q about that minimum, and its Huang–Rhys factor counts the phonons in its relaxation. A barrier on the curves is the least classical energy at which the two states meet, with the carrier at its band's edge. Tunnelling or a crossing off the line can make a real activation energy far lower, and a repulsive centre's field adds to it. Marcus's is (released − λ)²/4λ, for the mean relaxation energy λ, where the two are within twofold. A capture is inverted if it releases more than the final charge's relaxation energy. Light's energies are vertical ones, between the level and that band's edge. They're given where they lie in the gap and both charges keep the carrier on the defect, and don't show that it glows. A width is at half height, for a Gaussian. It takes one vibration along the line for all those in the cell, and so is narrower than they would give wherever soft and stiff ones both take part. A cross-section is for direct capture by many phonons alone, into one final structure, and is the coefficient over √(3kT/m), with the density-of-states mass. It leaves out capture through excited or hydrogen-like states, other vibrations, Auger capture and light, so a real one can be far larger. The carrier is taken to be in its band, though many oxides trap holes by themselves. A host's atom between the sites, with an empty site beside it, has sometimes just swung aside by about 1 Å, with its bonds whole. A small v is a vacancy.", "notes_with_values_in_HSE06_unless_they_name_another_method": ["In this host HSE06 traps a hole with no defect, about 0.11 eV from its band's edge. So a defect binds one only by as much as its level is deeper than that.", "Some of these results are doubtful; see the notes after them."], "band_gap_eV": {"HSE06": 5.72, "DD-r²SCAN": 6.58, "HISS": 6.58, "r²SCAN": 4.59}, "level_above_valence_band_eV": {"HSE06": 0.46, "DD-r²SCAN": 0.68, "HISS": 0.77, "r²SCAN": -0.19}, "distance_between_the_minima_u½Å": {"HSE06": 2.98, "DD-r²SCAN": 2.98, "HISS": 3.06, "r²SCAN": 2.67}, "longest_move_of_an_atom_Å": {"HSE06": 0.25, "DD-r²SCAN": 0.26, "HISS": 0.27, "r²SCAN": 0.22}, "part_of_each_relaxation_energy_from_ions_beyond_the_cell_eV": 0.28, "states": [{"charge": 3, "net_spin_μB": 0, "structure_in_HSE06": "One N lies 0.99 Å from a 3-fold site of O, with 1 O at 1.26 Å and 2 Hf at 2.20 to 2.29 Å. One Sn lies on a 7-fold site of Hf, with 6 O at 2.02 to 2.21 Å. Those two atoms are 3.24 Å apart.", "relaxation_energy_eV": {"HSE06": 1.21, "DD-r²SCAN": 1.28, "HISS": 1.45, "r²SCAN": 0.81}, "phonon_energy_meV": {"HSE06": 30, "DD-r²SCAN": 31, "HISS": 32, "r²SCAN": 28}, "Huang_Rhys_factor": {"HSE06": 34.0, "DD-r²SCAN": 35.0, "HISS": 40.0, "r²SCAN": 22.0}}, {"charge": 2, "net_spin_μB": 1, "structure_in_HSE06": "One N lies 0.94 Å from a 3-fold site of O, with 1 O at 1.38 Å and 2 Hf at 2.14 to 2.24 Å. One Sn lies on a 7-fold site of Hf, with 6 O at 2.01 to 2.21 Å. Those two atoms are 3.15 Å apart.", "relaxation_energy_eV": {"HSE06": 1.5, "DD-r²SCAN": 1.54, "HISS": 1.65, "r²SCAN": 1.19}, "phonon_energy_meV": {"HSE06": 35, "DD-r²SCAN": 35, "HISS": 36, "r²SCAN": 33}, "Huang_Rhys_factor": {"HSE06": 38.0, "DD-r²SCAN": 39.0, "HISS": 41.0, "r²SCAN": 31.0}}], "electron_capture": {"reaction": "N_O–Sn_Hf(+3) + e⁻ → N_O–Sn_Hf(+2)", "centre": "attractive", "energy_released_eV": {"HSE06": 5.26, "DD-r²SCAN": 5.9, "HISS": 5.81, "r²SCAN": 4.77}, "barrier_rests_on_an_extended_curve_in": "HSE06, DD-r²SCAN and r²SCAN", "barrier_on_the_curves_eV": {"DD-r²SCAN": "over 2.5", "HISS": "over 2.5"}, "Marcus's_barrier_eV": {"HSE06": "over 2.5", "DD-r²SCAN": "over 2.5", "HISS": "over 2.5", "r²SCAN": "over 2.5"}, "emitted_light_eV": {"HSE06": 3.77, "DD-r²SCAN": 4.36, "HISS": 4.16, "r²SCAN": 3.58}, "its_width_at_0_K_eV": {"HSE06": 0.6, "DD-r²SCAN": 0.61, "HISS": 0.63, "r²SCAN": 0.56}, "doubts_on_the_cross_section": "In HSE06 the capture releases over three times its relaxation energy, where one vibration gives far too little, and other routes usually take over. The coupling along the line is very weak, as it is where symmetry forbids it, so other vibrations, or a band just past the edge, may carry the capture. An attractive centre often captures much faster through its hydrogen-like states.", "direct_multiphonon_cross_section_at_300_K_cm²": {"HSE06": "under 1e-24", "DD-r²SCAN": "under 1e-24", "HISS": "under 1e-24", "r²SCAN": "under 1e-24"}, "in_HSE06": {"coupling_eV_per_u½Å": 0.0037, "coupling_taken_at": "N_O–Sn_Hf(+3)", "Sommerfeld_factor_at_300_K": 31.0}}, "hole_capture": {"reaction": "N_O–Sn_Hf(+2) + h⁺ → N_O–Sn_Hf(+3)", "centre": "repulsive", "energy_released_eV": {"HSE06": 0.46, "DD-r²SCAN": 0.68, "HISS": 0.77, "r²SCAN": -0.19}, "barrier_on_the_curves_eV": {"DD-r²SCAN": 0.09, "HISS": 0.09}, "Marcus's_barrier_eV": {"HSE06": 0.15, "DD-r²SCAN": 0.1, "HISS": 0.1, "r²SCAN": 0.35}, "absorbed_light_that_frees_the_carrier_eV": {"HSE06": 1.95, "DD-r²SCAN": 2.22, "HISS": 2.42, "r²SCAN": 1.0}, "doubts_on_the_cross_section": "A point charge overstates the repulsion of so heavy or weakly screened a carrier.", "direct_multiphonon_cross_section_at_300_K_cm²": {"HSE06": 1.8e-21, "DD-r²SCAN": 1.5e-20, "HISS": 1.1e-20, "r²SCAN": "under 1e-24"}, "its_range_among_the_hybrids_in_decades": 0.9, "in_HSE06": {"coupling_eV_per_u½Å": 0.042, "coupling_taken_at": "N_O–Sn_Hf(+3)", "Sommerfeld_factor_at_300_K": 6.9e-06, "coefficient_at_300_K_cm³_per_s": 1.2e-14, "cross_section_cm²": {"150 K": 5.3e-24, "450 K": 3.1e-20}, "its_activation_energy_near_300_K_eV": 0.2}}, "agreement_between_methods": {"the_level_lies": {"in the gap's lower half": "HSE06, DD-r²SCAN and HISS", "outside the gap": "r²SCAN"}, "the_lower_barrier_on_the_curves_is": {"the hole's": "HSE06, DD-r²SCAN, HISS and r²SCAN"}, "the_electron's_capture_is": {"inverted": "HSE06, DD-r²SCAN, HISS and r²SCAN"}, "the_hole's_capture_is": {"not inverted": "HSE06, DD-r²SCAN, HISS and r²SCAN"}, "range_of_λ_among_the_hybrids_as_percent_of_its_mean": 14}, "atoms_in_HSE06": {"orbital_that_takes_the_carrier": "By Löwdin's projections at x = 0.5 and one k-point, which can make like atoms differ, it has 56% on N1 (mostly p), 16% on O1 (mostly p), 7% on O8 (mostly p) and 5% on O10 (mostly p), and 2% on the half of the atoms that is furthest from the defect.", "bonds_and_near_distances_that_change_most_Å_from_+3_to_+2": ["Hf1–O1 2.534 → 2.286", "Hf5–O8 2.219 → 2.080", "O1–N1 1.255 → 1.377", "Hf3–O1 2.362 → 2.246", "Hf4–N1 3.170 → 3.055", "Hf4–O1 2.339 → 2.259"], "columns": "atom | place at x = 0, in Å from the defect's middle | move to x = 1, in Å | moments at x = 0 and 1, in μB | Bader charges likewise", "nearest_atoms": ["N1 | 0.43 -0.42 1.50 | -0.08 0.08 -0.04 | 0.00 0.68 | -0.15 -0.51", "Sn1 | -0.43 0.42 -1.50 | -0.01 -0.01 0.01 | 0.00 0.00 | 2.59 2.59", "O1 | 0.33 -0.58 2.74 | -0.13 -0.21 0.01 | 0.00 0.13 | -0.74 -0.91", "O2 | 1.28 1.34 -0.96 | -0.01 -0.01 0.00 | 0.00 0.00 | -1.34 -1.34", "O3 | -1.07 1.81 -2.82 | 0.00 0.00 0.01 | 0.00 0.00 | -1.37 -1.37", "O4 | 0.72 -1.15 -2.01 | 0.00 -0.01 0.00 | 0.00 0.00 | -1.34 -1.35", "O5 | -1.76 -0.77 -0.39 | -0.01 0.00 -0.01 | 0.00 0.00 | -1.38 -1.38", "O6 | -1.44 1.85 -0.20 | 0.00 0.01 0.00 | 0.00 0.00 | -1.38 -1.39", "Hf1 | -1.04 -2.03 1.18 | 0.07 0.03 0.02 | 0.00 0.02 | 2.70 2.70", "O7 | -1.56 -0.70 -3.03 | 0.00 0.00 -0.01 | 0.00 0.00 | -1.39 -1.39", "Hf2 | 2.25 0.82 0.86 | -0.07 0.00 0.03 | 0.00 0.02 | 2.74 2.75", "O8 | 0.85 -2.71 1.50 | 0.00 -0.19 0.03 | 0.00 0.03 | -1.30 -1.36", "O9 | 2.83 -0.70 2.22 | -0.04 -0.01 0.00 | 0.00 0.01 | -1.38 -1.39", "O10 | 0.85 2.14 1.56 | 0.07 0.16 -0.04 | 0.00 0.03 | -1.32 -1.34", "Hf3 | 1.79 -2.29 3.44 | -0.06 0.00 -0.04 | 0.00 0.02 | 2.75 2.76", "Hf4 | -1.40 0.46 3.93 | 0.06 -0.03 -0.05 | 0.00 0.01 | 2.77 2.78", "Hf5 | 2.05 -4.42 0.76 | -0.01 -0.01 0.01 | 0.00 0.00 | 2.79 2.78"]}, "curves_in_HSE06": {"columns": "x | Q in u½Å | the cell's energy in eV above its own minimum, of N_O–Sn_Hf(+3) | of N_O–Sn_Hf(+2). Brackets mark a point that the curve leaves out, as one charge's electrons are changing their state there or before it, and a dash one that wasn't obtained.", "points": ["-1.69 | -5.04 | 2.620 | (7.038)", "-1.24 | -3.69 | 1.399 | 5.305", "-0.80 | -2.38 | 0.592 | 3.611", "-0.38 | -1.14 | 0.137 | 2.228", "0.00 | 0.00 | 0.000 | 1.212", "0.25 | 0.74 | 0.060 | 0.695", "0.50 | 1.49 | 0.241 | 0.314", "0.75 | 2.23 | 0.535 | 0.080", "1.00 | 2.98 | 0.927 | 0.000", "1.33 | 3.97 | 1.548 | 0.143", "1.68 | 5.01 | (2.257) | 0.601", "2.04 | 6.07 | (3.048) | 1.398", "2.42 | 7.20 | – | 2.593"]}, "host_crystal": {"primitive_cell_Å": ["5.1136 0.0000 -0.0068", "0.0000 5.1816 0.0000", "-0.8647 0.0000 5.2237"], "supercell_matrix": [[-1, 2, -1], [1, 2, 1], [2, -1, -1]], "nearest_image_Å": 12.4, "means_over_directions_in_r²SCAN": {"optical_permittivity": 4.55, "static_permittivity": 17.6, "mean_longitudinal_optical_phonon_meV": 83}, "masses_of_one_band_and_valley_in_HSE06": {"electron": {"density_of_states": 1.6, "harmonic_mean": 1.3}, "hole": {"density_of_states": 3.1, "harmonic_mean": 2.7}}}, "notes_on_the_results": {"notes_with_values_in_HSE06_unless_they_name_another_method": ["This N_O–Sn_Hf(+3) lies 0.60 eV above the lowest that was found at that charge, and so is metastable. The level between the two charges' lowest states is at 1.06 eV from the valence band's edge.", "N_O–Sn_Hf(+3) is never the lowest charge (a negative U), by at least 0.10 eV: +4 and +2 are equal at 1.16 eV from the valence band's edge.", "At its own structure N_O–Sn_Hf(+3) has a lower electronic state than the one whose values are given: by 0.19 eV in HSE06 (net spin 2 μB), 0.41 eV in DD-r²SCAN (net spin 2 μB), 0.41 eV in HISS (net spin 2 μB) and 0.18 eV in r²SCAN (net spin 2 μB).", "At the other charge's structure N_O–Sn_Hf(+3) has a lower electronic state than the one whose values are given: by 0.41 eV in HSE06 (net spin 2 μB), 0.60 eV in DD-r²SCAN (net spin 2 μB), 0.59 eV in HISS (net spin 2 μB) and 0.36 eV in r²SCAN (net spin 2 μB).", "In r²SCAN the level lies outside the gap, so one of the two charges would give up its carrier to a band.", "With no defect, this host traps two holes in HSE06 as an O–O bond, and this level is little deeper than that, if at all. "]}, "run_times": ["HSE06 relaxation and search for lower electronic states in our DFT code, 4 runs (144 atoms): 29 to 61 s each on one H100.", "HSE06 in our DFT code: both charges' relaxations, the points of both curves, and the searches for lower electronic states (144 atoms): 314 s on one H100.", "HSE06 relaxation of the perfect supercell, and band edges in the primitive cell, in our DFT code (144 atoms): 19 s on one H200.", "HSE06 electron–phonon couplings with the band edges in our DFT code (144 atoms): 76 s on one H100.", "DD-r²SCAN in our DFT code: both charges' relaxations, the points of both curves, and the searches for lower electronic states (144 atoms): 388 s on one H100.", "DD-r²SCAN relaxation of the perfect supercell, and band edges in the primitive cell, in our DFT code (144 atoms): 17 s on one H200.", "HISS in our DFT code: both charges' relaxations, the points of both curves, and the searches for lower electronic states (144 atoms): 467 s on one H100.", "HISS relaxation of the perfect supercell, and band edges in the primitive cell, in our DFT code (144 atoms): 49 s on one H200.", "r²SCAN in our DFT code: both charges' relaxations, the points of both curves, and the searches for lower electronic states (144 atoms): 1,846 s on 32 vCPUs (Intel Xeon 6975P-C).", "r²SCAN relaxation of the perfect supercell, and band edges in the primitive cell, in our DFT code (144 atoms): 20 s on 32 vCPUs (AMD EPYC)."]}